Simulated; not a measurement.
{"formula": "BaTiSiO5", "space_group": "C2/c", "property": "large polarons", "method": {"name": "r²SCAN, by Fröhlich's model and Feynman's solution of it, from the band masses, the Born charges and the vibrations at Γ", "program": "dft", "known_error": "In our tests on six simple semiconductors and halides, the electrons' coupling lay within 20% of the value that follows from measurements in five (listed by Devreese, arXiv:cond-mat/0004497) and was half of it in CuCl (whose measured phonon we took from memory), and holes, edges of d or f bands and compounds of Pb, Bi or Po weren't tested."}, "notes": ["Masses are in electron masses, at the polar phonons' energy from each band edge, and α is the Fröhlich coupling. The model leaves out short-range forces, which can trap a carrier whatever its α.", "Here k is in the reciprocal vectors of the cell that is given.", "The remaining notes are on the crystal's structure and ground state.", "The gap in r²SCAN is typically 20 to 30% too narrow, by our tests."], "caution": "Some of these results are doubtful; see the notes after them.", "values": {"electron_frohlich_coupling": null, "electron_polaron_binding_meV": null, "electron_polaron_mass_m_e": null, "hole_frohlich_coupling": null, "hole_polaron_binding_meV": null, "hole_polaron_mass_m_e": null, "mean_longitudinal_polar_phonon_meV": null}, "structure": {"cell": {"a": 6.875, "b": 9.165, "c": 7.211, "beta": 113.52}, "sites": [["Ba", "4e", 0, 0.3342, 0.25], ["Ti", "4a", 0, 0, 0], ["Si", "4e", 0, 0.692, 0.25], ["O", "4e", 0, 0.0535, 0.25], ["O", "8f", 0.0837, 0.2029, 0.6112], ["O", "8f", 0.1923, 0.4154, 0.8966]], "relaxed_in": "r²SCAN", "starting_structure": "a calculated one from the Alexandria database"}, "ground_state": {"method": "r²SCAN", "program": "dft", "energy_above_hull_meV_per_atom": 70, "magnetic_order": "none"}, "notes_on_the_results": {"notes": ["A vibration at Γ is imaginary, at 112i cm⁻¹, so the crystal would distort. That vibration's kinetic energy is 71% Ti and 26% O.", "ε∞ is 4.32. What follows is for the undistorted crystal, and leaves out any vibration that stays imaginary with the long wave's own field. By the others, 1/ε∞ − 1/ε₀, as a mean over directions, is 0.261, which is over 1/ε∞, as it can be only in an unstable crystal. The longitudinal polar modes that screen most lie between 5 and 117 meV. One mean stands for them only roughly. Of all this, only ε∞ counts as a value.", "Electrons, at the zone-boundary point k = (0.5, 0.5, 0): the conductivity mass is 1.7, and α uses ⟨√m⟩² = 2.6. Summed over the polar modes, α is 9.16, and with a mean phonon of 41 meV the length √(ħ/2mω) is 5.9 Å. The polaron is bound by 485 meV, and its mass is 900. With the band's anisotropy, the coupling is taken to add to the polaron's mass as α = 13.78 would in a round band. By direction and band, the masses run from about 0.75 to 15 or more, so one mass stands for them only roughly. The polaron's binding and mass are unsure, since so strongly coupled a carrier may well trap itself and hop, which a large polaron's model doesn't describe. None of these numbers for the electrons counts as a value, since the crystal would distort, and since in r²SCAN another valley at Γ, or a flat stretch of the band, lies within 0.05 eV of their edge, and the model leaves that out.", "Holes, at the zone-boundary point k = (0, 1, 0): the conductivity mass is 1.2, and α uses ⟨√m⟩² = 1.6. Summed over the polar modes, α is 7.26, and with a mean phonon of 42 meV the length √(ħ/2mω) is 7.5 Å. The polaron is bound by 353 meV, and its mass is 77. With the band's anisotropy, the coupling is taken to add to the polaron's mass as α = 9.03 would in a round band. By direction and band, the masses run from about 0.57 to 5.7 or more, so one mass stands for them only roughly. The polaron's binding and mass are unsure, since so strongly coupled a carrier may well trap itself and hop, which a large polaron's model doesn't describe. None of these numbers for the holes counts as a value, since the crystal would distort, and since in r²SCAN another valley at a point near k = (0.51, 0, −0.21), or a flat stretch of the band, lies within 0.05 eV of their edge, and the model leaves that out."]}, "run_times": {"this_property": ["r²SCAN DFPT Γ-point phonons, permittivity and Born charges with their ground state (16 atoms, 84 k-points, further k-points of its own for the field's response): 50 s on 16 vCPUs (Intel Xeon).", "r²SCAN single point with band energies, 2 runs (16 atoms, 45 k-points): 11 s (bands at 105 k-points) and 16 s (bands at 189 k-points) on 16 vCPUs (Intel Xeon).", "r²SCAN single point with band energies, 5 runs (16 atoms, 45 k-points): from 8 s (bands at 8 k-points) to 16 s (bands at 18 k-points) on 4 vCPUs (Intel Xeon), summing to 60 s.", "Together these used 25 vCPU-minutes."]}}